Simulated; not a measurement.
{"formula": "Sr2Pd4InAs3", "space_group": "P-4m2", "property": "electric field gradients and quadrupole couplings", "method": {"name": "r²SCAN", "program": "dft", "known_error": "In our tests on 74 crystals, 83 quadrupole couplings of various elements lay typically 10% from the measured ones, and within 25% four times in five, though small ones can be far off."}, "notes": ["The gradients are for atoms at rest. Vzz is the tensor's principal value of largest size. A coupling is the size of eQVzz/h, for the isotope's tabulated quadrupole moment Q (Stone, IAEA, INDC(NDS)-0833, 2021). A site's number counts its element's sites in the structure's order.", "Spin–orbit coupling is left out, which can move the gradients at and beside In. In our tests it moved some heavy elements' by next to nothing, and Bi's in Bi₂Se₃ by over half."], "caution": "Some of these results are doubtful; see the notes after them.", "values": {"sites": {"Sr": {"Vzz_1e21_V_per_m2": -1.92, "asymmetry": 0.83, "isotope": "87Sr", "quadrupole_coupling_size_MHz": 14.2, "highest_NQR_line_MHz": 2.23}, "Pd1": {"Vzz_1e21_V_per_m2": null}, "Pd2": {"Vzz_1e21_V_per_m2": null}, "Pd3": {"Vzz_1e21_V_per_m2": null}, "In": {"Vzz_1e21_V_per_m2": -10.6, "asymmetry": 0.0, "isotope": "115In", "quadrupole_coupling_size_MHz": 198, "highest_NQR_line_MHz": 32.9}, "As1": {"Vzz_1e21_V_per_m2": -6.58, "asymmetry": 0.0, "Vzz_axis": "along c", "isotope": "75As", "quadrupole_coupling_size_MHz": 49.5, "highest_NQR_line_MHz": 24.7}, "As2": {"Vzz_1e21_V_per_m2": -1.79, "asymmetry": 0.95, "Vzz_axis": "at right angles to c", "isotope": "75As", "quadrupole_coupling_size_MHz": 13.5, "highest_NQR_line_MHz": 7.68}}}, "structure": {"cell": {"a": 4.386, "c": 10.703}, "sites": [["Sr", "2g", 0, 0.5, 0.2377], ["Pd", "1a", 0, 0, 0], ["Pd", "1b", 0.5, 0.5, 0], ["Pd", "2g", 0, 0.5, 0.6422], ["In", "1c", 0.5, 0.5, 0.5], ["As", "1d", 0, 0, 0.5], ["As", "2g", 0, 0.5, 0.8743]], "relaxed_in": "r²SCAN", "starting_structure": "a calculated one from the Alexandria database"}, "ground_state": {"method": "r²SCAN", "program": "dft", "energy_above_hull_meV_per_atom": 76, "magnetic_order": "none"}, "notes_on_the_results": {"notes": ["In 10²¹ V/m², Vzz comes out as +2.84 (asymmetry 0.00) at Pd1, +2.74 (asymmetry 0.00) at Pd2 and +5.77 (asymmetry 0.45) at Pd3. That isn't given as a value, since it's what is left of large parts that cancel, on which our codes have disagreed.", "By Löwdin's projections, As1's p orbital along the axis of Vzz holds 1.28 electrons, and the two across it 1.14 each on average; As2's p orbital along the axis of Vzz holds 1.25 electrons, and the two across it 1.21 each on average. These counts move charge from anions to cations, so they compare only between sites with like neighbours, and to about 0.03 electron. In our tests an imbalance of under 0.2 electron followed the gradient poorly.", "At Sr and In, a coarser mesh of k-points may change the gradient by up to a quarter, or by 0.04 × 10²¹ V/m² where it is small.", "Where the asymmetry is near 1, Vzz's sign and axis say little."]}, "run_times": {"this_property": ["r²SCAN single point with electric field gradients, 2 runs (10 atoms): 21 s (968 k-points) and 33 s (1,960 k-points) on 16 vCPUs (AMD EPYC).", "r²SCAN single point (10 atoms, 432 k-points): 43 s on 4 vCPUs (AMD EPYC).", "Together these used 17 vCPU-minutes."]}}